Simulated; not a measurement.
{"formula": "Tl3Fe2S4", "space_group": "Pnma", "property": "Bader charges", "method": {"name": "r²SCAN, with Bader's analysis of the density", "program": "our DFT code", "known_error": "In our tests on over 100 crystals, our DFT code's and VASP's mean charges of an element differed by 0.01 e in the median, and by about 0.3 e at most, in perchlorates, where our DFT code's match a calculation with all the electrons."}, "notes": ["A Bader charge is not an oxidation state: in a salt it's usually smaller, and in an alloy it also counts how the atoms share the space.", "Our own script averages the atoms' charges, and gives any maximum of the density on a bond between two like atoms of a non-metal or metalloid to those atoms.", "The values leave out spin–orbit coupling.", "The remaining notes are on the crystal's structure and ground state.", "r²SCAN can choose the wrong magnetic order, or give one to a crystal that really has none."], "caution": "The crystal's structure or ground state is in some doubt; see the notes after the results.", "values": {"mean_charges_e": {"Tl": 0.62, "Fe": 1.07, "S": -1.0}, "mean_basin_volumes_Å3": {"Tl": 29.7, "Fe": 12.0, "S": 28.3}}, "structure": {"cell": {"a": 7.501, "b": 10.728, "c": 11.252}, "sites": [["Tl", "4c", 0.0948, 0.25, 0.2235], ["Tl", "8d", 0.0376, 0.0799, 0.8627], ["Fe", "8d", 0.0314, 0.1269, 0.5306], ["S", "4c", 0.2655, 0.25, 0.4693], ["S", "4c", 0.3747, 0.25, 0.8349], ["S", "8d", 0.1332, 0.5504, 0.6209]], "relaxed_in": "r²SCAN", "starting_structure": "a measured one from the Crystallography Open Database"}, "ground_state": {"method": "r²SCAN", "program": "our DFT code", "energy_above_hull_meV_per_atom": 0, "magnetic_order": "antiferromagnetic"}, "notes_on_the_results": {"notes": ["The remaining notes are on the crystal's structure and ground state.", "Without a U, the gap in r²SCAN of a compound with moments on an open d shell can be several times too narrow."]}, "run_times": {"this_property": ["Our DFT code, r²SCAN single point with Bader charges (36 atoms, 54 k-points, spin-polarised): 2.0 min on 16 vCPUs (AMD EPYC)."]}}